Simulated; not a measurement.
{"formula": "Zr4InSiC2", "space_group": "P-6m2", "property": "relaxed structure and formation energy", "method": {"name": "r²SCAN", "program": "dft", "known_error": "On alloys and other crystals with few anions or none in our tests, it missed measured formation enthalpies by 0.05 eV per atom and volumes by 1.5% on average. Its competing phases and elements may have used any of our builds. Put on one zero, their energies agreed within 0.13 meV per atom in nine of ten, but about one magnetic run in fifty ended in another state."}, "notes": ["A learned potential took the relaxation's first steps, and DFT finished it. No distortion of lower symmetry was looked for, except any that an order of spins or orbitals brings, so the crystal may be unstable against one.", "The hull is built from a list of measured and predicted phases of these elements, in the same method. Most of those were relaxed by a learned potential and then loosely by DFT, which in a few left the potential's cell as it was.", "In our tests the cohesive energies of 22 transition metals missed by 0.4 eV per atom on average, and a compound carries its elements' errors in proportion.", "The states at the Fermi level are averaged over about 0.1 eV.", "A label such as Zr1 counts that element's sites, in the structure's order.", "Our list of phases has no other structure of this formula, so none was compared."], "structure": {"cell": {"a": 3.346, "c": 14.292}, "sites": [["Zr", "2g", 0, 0, 0.3523], ["Zr", "2h", "1/3", "2/3", 0.176], ["In", "1a", 0, 0, 0], ["Si", "1d", "1/3", "2/3", 0.5], ["C", "2i", "2/3", "1/3", 0.2623]], "relaxed_in": "r²SCAN", "before_relaxation": {"source": "a calculated one from the Open Quantum Materials Database", "space_group": "P-6m2", "cell": {"a": 3.351, "c": 14.338}, "sites": [["Zr", "2g", 0, 0, 0.3526], ["Zr", "2h", "1/3", "2/3", 0.176], ["In", "1a", 0, 0, 0], ["Si", "1d", "1/3", "2/3", 0.5], ["C", "2i", "2/3", "1/3", 0.2622]]}}, "values": {"formation_energy_eV_per_atom": -0.828, "energy_above_hull_meV_per_atom": 105, "cohesive_energy_eV_per_atom": 6.46, "band_gap_eV": 0.0, "states_at_fermi_level_per_eV_per_atom": 0.35, "unenhanced_sommerfeld_coefficient_mJ_per_K2_per_mol_of_atoms": 0.83, "density_g_per_cm3": 6.37, "volume_Å3_per_atom": 17.32, "magnetic_order": "none", "dimensions_of_bonding": 3, "is_polar": false, "nearest_neighbours_Å": {"Zr–C": 2.29, "Zr–Si": 2.86, "Zr–In": 3.17}, "neighbours": {"Zr1": "3 C at 2.32 Å, 3 Si at 2.86 Å and 9 Zr (3 at 3.17 and 6 at 3.35 Å)", "Zr2": "3 C at 2.29 Å, 3 In at 3.17 Å and 9 Zr (3 at 3.17 and 6 at 3.35 Å)", "In": "6 Zr at 3.17 Å and 6 In at 3.35 Å [anticuboctahedron]", "Si": "6 Zr at 2.86 Å [distorted trigonal prism]", "C": "6 Zr (3 at 2.29 and 3 at 2.32 Å) [CZr₆ octahedron, angles 87 to 94°]"}, "shortest_distances_of_other_pairs_Å": {"Si–Si": 3.35}, "lowest_mixture_of_other_formulas": [{"formula": "Zr3InC2", "space_group": "P6_3/mmc", "share_of_atoms": 0.75, "formation_energy_eV_per_atom": -0.916, "structure_is_from": "Alexandria"}, {"formula": "ZrSi", "space_group": "Cmcm", "share_of_atoms": 0.25, "formation_energy_eV_per_atom": -0.98, "structure_is_from": "the Materials Project"}], "energy_above_that_mixture_meV_per_atom": 105}, "notes_on_the_results": {"notes": ["Through its 3 C, each Zr shares edges with 3 Zr, and corners with 9 Zr (Zr–C–Zr 92 to 179°). That count leaves out In and Si.", "The formation energy is relative to ω-Zr (lower in r²SCAN than its usual form), tetragonal In, diamond Si and graphite.", "No lower state came from starting with parallel spins."]}, "run_times": {"relaxation_and_ground_state": ["The learned potential PET-MAD, first guess at the structure, which DFT may not use (8 atoms): 17 s on 4 vCPUs (AMD EPYC).", "r²SCAN single point, 5 runs (8 atoms): from 10 s (363 k-points, light settings) to 22 s (900 k-points) on 4 vCPUs (Intel Xeon), summing to 80 s.", "r²SCAN relaxation (8 atoms, 363 k-points, 5 steps): 20 s on 4 vCPUs (Intel Xeon).", "r²SCAN single point with band energies (8 atoms, 432 k-points, bands at 150 k-points): 28 s on 4 vCPUs (Intel Xeon).", "Together these used 9.7 vCPU-minutes."]}}